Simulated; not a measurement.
{"formula": "SmAuSn", "space_group": "P6_3mc", "property": "surface energy and work function", "of": {"face": "(1 0 -1 2)", "terminations": ["half a plane of Au, with Sn at 0.54 Å beneath it as cut", "half a plane of Au, with Sn at 1.31 Å beneath it as cut"]}, "method": {"name": "r²SCAN on a slab", "program": "our DFT code", "known_error": "In our r²SCAN tests, work functions were 0.2 eV too low on average and up to 0.7 (37 faces of 16 crystals), and five elements' mean surface energies within 21% of measurement; compounds' are untested."}, "notes": ["The surface stress is rough: in our test on one face of a metal, it went from 0.8 to 1.9 N/m with the mesh and the thickness.", "The cut leaves half of one plane on each side, and a face that ends in a whole plane can have very different values.", "The cut breaks 13.3 Sm–Au (3.03 to 3.66 Å), 11.4 Sm–Sn (3.21 to 3.43 Å), 7.6 Au–Sn (2.82 to 3.05 Å) and 3.8 Sm–Sm (3.79 Å) bonds per nm², for the two new faces together.", "The slab's two sides differ, so its energy and stress are their means, and any pair of numbers is in the order of the terminations.", "The slab is bare and stoichiometric. A learned potential (PET-OMat) chose its cut and starting positions, from which r²SCAN relaxed it, with its middle held. A reconstruction may have been missed, and no other thickness was tried.", "The values leave out spin–orbit coupling.", "The remaining notes are on the crystal's structure and ground state.", "A real form can lie above another if it is made at high pressure or temperature. DFT can also misrank two forms, as r²SCAN puts rutile above anatase, and hcp Co above bcc.", "Sm is calculated as trivalent, with its 4f electrons held in the core, so their moment and levels are left out. Its PAW file is pslibrary's, regenerated with an added f projector that was set by agreement with VASP.", "The ground state's values with spin–orbit coupling are our DFT code's without it, plus the changes that VASP finds in r²SCAN, since our DFT code can't add it with our PAW files that hold 4f electrons in the core."], "structure": {"cell": {"a": 4.712, "c": 7.588}, "sites": [["Sm", "2a", 0, 0, 0], ["Au", "2b", "1/3", "2/3", 0.1769], ["Sn", "2b", "1/3", "2/3", 0.775]], "relaxed_in": "r²SCAN", "starting_structure": "a calculated one from the Materials Project", "slab": {"atoms": 60, "thickness_A": 13.9, "surface_cell": {"a": 9.42, "b": 11.14, "gamma": 90.0}}}, "values": {"mean_surface_energy_J_per_m2": 1.08, "work_function_eV": [3.47, 4.1], "mean_tensile_surface_stress_averaged_over_directions_N_per_m": 0.8, "outer_atoms_move_out_from_slab_middle_A": [{"Au": -0.67}, {"Au": -0.64}]}, "ground_state": {"method": "r²SCAN", "program": "our DFT code", "energy_above_hull_meV_per_atom": 34, "magnetic_order_without_4f_moments": "none"}, "notes_on_the_results": {"notes": ["Another cut of this face gives 1.05 J/m², as the mean of its two sides.", "The remaining notes are on the crystal's structure and ground state.", "The crystal lies 34 meV per atom above another structure of this formula, one from the Materials Project in space group F-43m."]}, "run_times": {"this_property": ["The learned potential PET-OMat, first guess at the structure, which DFT may not use (6 atoms): 10 s on 4 vCPUs (AMD EPYC).", "The learned potential PET-OMat, screening and relaxations of candidate slabs, 3 runs (at most 112 atoms): from 34 s (1 face) to 2.6 min (12 faces) on 16 vCPUs (Intel Xeon), summing to 3.9 min.", "Our DFT code, r²SCAN relaxation in a fixed cell, 6 runs (cell with vacuum): from 27 s (12 atoms, 64 k-points, 4 steps) to 9.6 min (60 atoms, 16 k-points, 7 steps) on 16 vCPUs, summing to 16 min.", "Our DFT code, r²SCAN single point, 7 runs: from 31 s (12 atoms, 720 k-points) to 3.5 min (60 atoms, 30 k-points, cell with vacuum) on 16 vCPUs, summing to 12 min.", "Our DFT code, r²SCAN single point, 4 runs: from 29 s (6 atoms, 1,296 k-points) to 3.5 min (6 atoms, 1,536 k-points) on 4 vCPUs (Intel Xeon), summing to 8.1 min.", "Together these used 9.1 vCPU-hours.", "These runs were for 6 cuts of its faces together."]}}